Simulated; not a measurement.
{"series": "Capture at the levels of Pt_Si in α-quartz SiO₂", "what_changes": "the charge", "about": "These values are gathered from the members' own records, and the series may have further members that aren't given here. A pair of members is compared in the methods that have both. The methods disagree on it if two put it in opposite orders, each by more than any stated margin, and it's otherwise too close to tell if one is within that margin. Signs are counted likewise. A percentage is null where the mean size is within the margin. Agreement between methods doesn't show that they're right.", "quantities": [{"quantity": "the level above the valence band, in eV", "methods_and_checks": ["DFT, in supercells of 120 to 224 sites, with the screened hybrid HSE06, r²SCAN with 1/ε∞ of exact exchange (DD-r²SCAN), the middle-range hybrid HISS and plain r²SCAN. Each has its own band edges and its own curves, along the line between the two charges' minima. A small v is a vacancy. HSE06's levels passed their lab check, missing 55 measured ones, mostly in Si, Ge and GaN, by 0.13 eV on average (10% of the gap), while HISS's and r²SCAN's failed it. HSE06's differences within a host missed by 0.14 eV, nearly their own mean size, its only three in oxides were about 0.4 eV too shallow, and no gate oxide or silicon nitride was checked."], "members": [{"member": "(+1/0)", "note": "Its own record has further notes.", "HSE06": 1.44, "DD-r²SCAN": 2.61, "HISS": 1.8, "r²SCAN": 0.84}, {"member": "(0/-1)", "note": "Its own record has further notes.", "HSE06": 3.35, "DD-r²SCAN": 4.72, "HISS": 3.78, "r²SCAN": 2.75}, {"member": "(-1/-2)", "note": "Its own record has further notes.", "HSE06": 5.44, "HISS": 6.16, "r²SCAN": 4.69}, {"member": "(-3/-4)", "note": "-3 is never the stable charge. Its own record has further notes.", "HSE06": 7.16, "DD-r²SCAN": 8.96, "HISS": 7.97, "r²SCAN": 6.33}], "agreement": {"margin": 0.03, "all methods": {"on_each_member's_sign": {"disagree": 0}, "on_each_pair's_order": {"agree": 6, "disagree": 0}}, "HISS against HSE06": {"on_each_member's_sign": {"disagree": 0}, "on_each_pair's_order": {"agree": 6, "disagree": 0}, "mean_difference": 0.58, "mean_absolute_difference_as_percent_of_the_mean_size": 13.3, "mean_absolute_difference_in_changes_between_members_as_percent_of_their_mean_size": 8.5}, "r²SCAN against HSE06": {"on_each_member's_sign": {"disagree": 0}, "on_each_pair's_order": {"agree": 6, "disagree": 0}, "mean_difference": -0.695, "mean_absolute_difference_as_percent_of_the_mean_size": 16.0, "mean_absolute_difference_in_changes_between_members_as_percent_of_their_mean_size": 4.4}, "DD-r²SCAN against HSE06": {"on_each_member's_sign": {"disagree": 0}, "on_each_pair's_order": {"disagree": 0}, "mean_difference": 1.45, "mean_absolute_difference_as_percent_of_the_mean_size": 36.3, "mean_absolute_difference_in_changes_between_members_as_percent_of_their_mean_size": 11.0}}}, {"quantity": "the mean of the two charges' relaxation energies, in eV", "methods_and_checks": ["DFT, in supercells of 120 to 224 sites, with the screened hybrid HSE06, r²SCAN with 1/ε∞ of exact exchange (DD-r²SCAN), the middle-range hybrid HISS and plain r²SCAN. Each has its own band edges and its own curves, along the line between the two charges' minima. A small v is a vacancy. These missed their lab check: 20 in HSE06, mostly in GaN, were too large by 0.17 eV on average (53% of their mean), as an offset and not a factor, though changes within a host were good to 28%."], "members": [{"member": "(+1/0)", "note": "Its own record has further notes.", "HSE06": 1.23, "DD-r²SCAN": 1.32, "HISS": 1.33, "r²SCAN": 1.07}, {"member": "(0/-1)", "note": "Its own record has further notes.", "HSE06": 1.02, "DD-r²SCAN": 1.11, "HISS": 1.08, "r²SCAN": 0.95}, {"member": "(-1/-2)", "note": "Its own record has further notes.", "HSE06": 1.09, "HISS": 1.12, "r²SCAN": 1.04}, {"member": "(-3/-4)", "note": "-3 is never the stable charge. Its own record has further notes.", "HSE06": 1.37, "DD-r²SCAN": 1.49, "HISS": 1.47, "r²SCAN": 1.27}], "agreement": {"margin": 0.03, "all methods": {"on_each_member's_sign": {"disagree": 0}, "on_each_pair's_order": {"agree": 5, "disagree": 0}}, "HISS against HSE06": {"on_each_member's_sign": {"disagree": 0}, "on_each_pair's_order": {"agree": 6, "disagree": 0}, "mean_difference": 0.0725, "mean_absolute_difference_as_percent_of_the_mean_size": 6.2, "mean_absolute_difference_in_changes_between_members_as_percent_of_their_mean_size": 21.0}, "r²SCAN against HSE06": {"on_each_member's_sign": {"disagree": 0}, "on_each_pair's_order": {"agree": 5, "disagree": 0}, "mean_difference": -0.095, "mean_absolute_difference_as_percent_of_the_mean_size": 8.1, "mean_absolute_difference_in_changes_between_members_as_percent_of_their_mean_size": 30.3}, "DD-r²SCAN against HSE06": {"on_each_member's_sign": {"disagree": 0}, "on_each_pair's_order": {"disagree": 0}, "mean_absolute_difference_as_percent_of_the_mean_size": 8.3, "mean_absolute_difference_in_changes_between_members_as_percent_of_their_mean_size": 8.6}}}, {"quantity": "the classical barrier to capturing an electron, in eV, where the level is in the gap and the curves give one under 2.5", "methods_and_checks": ["DFT, in supercells of 120 to 224 sites, with the screened hybrid HSE06, r²SCAN with 1/ε∞ of exact exchange (DD-r²SCAN), the middle-range hybrid HISS and plain r²SCAN. Each has its own band edges and its own curves, along the line between the two charges' minima. A small v is a vacancy. These missed their lab check: half of 16 in HSE06 were 0.12 to 2.3 eV where the measured activation energy is under 0.09, so a high one doesn't show that the real capture is slow."], "members": [{"member": "(+1/0)", "note": "Its own record has further notes. HSE06's is over 2.5."}, {"member": "(0/-1)", "note": "Its own record has further notes. HSE06's is over 2.5."}, {"member": "(-1/-2)", "note": "Its own record has further notes."}, {"member": "(-3/-4)", "note": "-3 is never the stable charge. Its own record has further notes.", "DD-r²SCAN": 0.01, "HISS": 0.04}]}, {"quantity": "the classical barrier to capturing a hole, in eV, where the level is in the gap and the curves give one under 2.5", "methods_and_checks": ["DFT, in supercells of 120 to 224 sites, with the screened hybrid HSE06, r²SCAN with 1/ε∞ of exact exchange (DD-r²SCAN), the middle-range hybrid HISS and plain r²SCAN. Each has its own band edges and its own curves, along the line between the two charges' minima. A small v is a vacancy. These missed their lab check: half of 16 in HSE06 were 0.12 to 2.3 eV where the measured activation energy is under 0.09, so a high one doesn't show that the real capture is slow."], "members": [{"member": "(+1/0)", "note": "Its own record has further notes. HSE06's, DD-r²SCAN's and HISS's rest on an extended curve.", "HSE06": 0.04, "r²SCAN": 0.0}, {"member": "(0/-1)", "note": "Its own record has further notes. HSE06's is not found, as too few points count."}, {"member": "(-1/-2)", "note": "Its own record has further notes. HSE06's is over 2.5."}, {"member": "(-3/-4)", "note": "-3 is never the stable charge. Its own record has further notes. HSE06's is over 2.5."}]}]}